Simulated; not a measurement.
{"film": "amorphous Si₄O₅N₂", "guest": "Sc", "charge": "+1", "method": "Plane-wave PAW DFT in our DFT code, at Γ, in fixed periodic cells with one added atom of the guest. Many starts were proposed by a learned potential, and r²SCAN found every structure here, with a cutoff of 330 eV, coarse grids and a held total spin. Energies are single points at those structures, with a free spin and the program's search for lower electronic states, in r²SCAN, r²SCAN+rVV10 and PBEsol at 570 eV, and in HSE06 and DD-PBE0 at 510 eV. (The cutoffs are smooth, and the program's warnings quote their upper ends, 10% higher.) Another method may prefer another site, spin or path than r²SCAN's. DD-PBE0 is PBE0 with 1/ε∞ of exact exchange, here 0.39. A full shell with a wide gap was tested for a magnetic state only in r²SCAN. There is no spin–orbit coupling, and no thermal or zero-point term. A cell's highest filled and lowest empty Kohn–Sham levels are given where they lie at the guest, shifted for its images, which can put them outside the gap.", "cells": "The film is modelled by 6 periodic cells, with no surface, which were chosen from 32 for a low energy, a wide gap and few dangling bonds. First learned NEP potentials quenched them from the melt at a median rate of about 4 K/ps and a chosen density, with springs against gas molecules, and the learned PET-MAD-S 1.6 annealed those. r²SCAN, in an earlier build of our DFT code, then aged each by keeping whichever of over 100 local disturbances lowered it, and r²SCAN+rVV10 relaxed it to zero stress. This record uses 2 of them.", "check_against_measurements": "This film and charge haven't been checked. In the method's main check, which it missed, singly charged ions' barriers in SiO₂ and As₂Se₃ were about a quarter too low. Six looser comparisons were from 56% too low to 31% too high, and four disputed or doubtful measurements were missed by factors of 2 to 9.", "known_errors": "Cells' barriers scatter by a median 21% of their mean. A missed chain leaves a barrier too high, and a missed site too low. Searched twice as hard from another seed, 11 barriers under 2.8 eV moved by a mean of 7% (37% at worst). Higher ones are usually too high: 11 moved by a mean of 12% (39% at worst), mostly downwards. The RPA, at r²SCAN's structures, differed from 113 full shells' barriers by a mean of 4%, and VASP's r²SCAN from 14 barriers by 1%. In cells four times as large, 9 barriers at charge +1 moved by a mean of 1.4%, and 3 other saddles weren't found again. Real films have rarer and deeper traps, and other defects, than a few small cells do.", "film_alone": {"atoms_in_a_cell": {"N": 20, "O": 50, "Si": 40}, "density_g_per_cm3": 2.5, "r²SCAN_permittivity_at_Γ_as_a_median_of_three_cells": {"static": 4.71, "optical": 2.55}, "gap_at_Γ_eV": {"r²SCAN": 4.7, "r²SCAN+rVV10": 4.6, "PBEsol": 4.09, "HSE06": 5.65, "DD-PBE0": 7.7}}, "definitions": "A cell's barrier is the highest top on the lowest chain of hops found that takes the guest from its lowest site to a site at least 10 Å away, and counts from the lowest site. The search, in r²SCAN, pulled the guest from the low sites in many directions, ran elastic bands between some of them, converged the saddles that mattered, and relaxed to both sides of each. The other methods were run only at the first site and r²SCAN's one or two highest tops, so they can miss their own highest. It's that atom's own barrier, with no field and no other defect. The charge is the whole cell's, and the barrier has no correction for its images. The film's strain energy is that of its atoms as they stand, with the guest taken away, over the untouched film. Its lasting change compares the last site with the first, each emptied and relaxed. Two of the film's atoms count as bonded up to 0.33 Å over their covalent radii's sum, unless both are Si, Ge, B or P and they share two or more N, O or C neighbours. A bond is listed as broken or made only if their distance also changes by over 0.5 Å, and a metal's contacts with metals, Si or Ge aren't listed.", "this_charge's_mean_energy_over_the_stablest_at_mid-gap_eV": {"r²SCAN": 0.0, "HSE06": 0.0}, "mean_barrier_eV": {"r²SCAN": 3.34, "r²SCAN+rVV10": 3.32, "PBEsol": 3.05, "HSE06": 3.4, "DD-PBE0": 3.58}, "methods_spread_percent_of_r²SCAN's": 16, "methods_agree_on_the_cells'_order": false, "rates": {"about": "log₁₀ of the rate a second of such a move, from each method's mean barrier, with an assumed prefactor of 10¹³ a second, no field, and the film and the charge unchanged. An error of 0.2 eV is 1.5 powers of ten at 400 °C.", "100 °C": {"r²SCAN": -32.1, "r²SCAN+rVV10": -31.8, "PBEsol": -28.2, "HSE06": -32.9, "DD-PBE0": -35.4, "r²SCAN's_slowest_and_fastest_cells": [-32.7, -31.6]}, "400 °C": {"r²SCAN": -12.0, "r²SCAN+rVV10": -11.9, "PBEsol": -9.8, "HSE06": -12.5, "DD-PBE0": -13.8, "r²SCAN's_slowest_and_fastest_cells": [-12.3, -11.7]}}, "by_cell": {"cell 1": {"search": "12 paths that a learned potential proposed, 659 pulls (149 of them drawing together atoms of the film that had lost a bond) and 20 bands met 242 sites and 52 converged saddles, in 27,439 force calls, of which the last 7,291 gained little or nothing.", "barrier_eV": {"r²SCAN": 3.38, "r²SCAN+rVV10": 3.41, "PBEsol": 3.12, "HSE06": 3.27, "DD-PBE0": 3.27}, "r²SCAN": {"lowest_site": {"film's_bonds_changed": {"broken": {"Si–N": 2, "Si–O": 2}, "made": {"Si–N": 1, "Si–O": 1, "Si–Si": 1}}, "cell's_moment_μB": 0, "lowest_empty_level": {"share_on_the_guest": 0.84}, "film's_strain_energy_eV": 7.3, "atoms_within_3.6_Å_of_the_guest_xyz": "O -0.54 -1.40 1.19; N -1.60 1.02 -0.67; O -0.01 -0.12 -2.15; O 0.97 2.33 0.07; Si -1.45 0.74 -2.33; O 0.83 -2.37 -1.49; Si 0.40 -1.58 -2.84; Si -3.03 1.32 0.19; Si -0.77 -1.68 2.78; O -2.70 1.24 1.77; O 0.46 -0.85 3.44"}, "highest_top": {"distance_from_the_lowest_site_Å": 9.9, "film's_bonds_changed_since_then": {"broken": {"Si–N": 1, "Si–O": 2, "Si–Si": 1}, "made": {"Si–N": 2, "Si–O": 2}}, "neighbours_Å": "O 1.86, N 2.26, Si 2.50, O 2.81", "guest's_Bader_charge_e": 1.83, "cell's_moment_μB": 0, "highest_filled_level": {"over_the_film's_valence_edge_eV": 0.19, "share_on_the_guest": 0.26}, "lowest_empty_level": {"over_the_film's_valence_edge_eV": 2.1, "share_on_the_guest": 0.82}, "film's_strain_energy_eV": 5.51}, "hops": [{"top_eV": 2.08, "neighbours_at_the_top_Å": "O 1.84, O 1.99, O 2.27, O 2.78", "next_site_eV": 0.5, "neighbours_there_Å": "O 1.90, N 2.16, O 2.18, O 2.30, O 2.54, O 2.86", "guest_moves_Å": 3.4, "film's_largest_move_Å": 1.1, "lesser_sites_passed": 1}, {"top_eV": 2.22, "neighbours_at_the_top_Å": "N 2.02, O 2.12, O 2.19, O 2.23, O 2.45, O 2.94", "next_site_eV": 1.16, "neighbours_there_Å": "N 1.93, O 2.14, N 2.27, O 2.43, O 2.61, O 2.78", "guest_moves_Å": 3.2, "film's_largest_move_Å": 2.9, "lesser_sites_passed": 5}, {"top_eV": 2.93, "neighbours_at_the_top_Å": "O 1.88, O 2.18, Si 2.58", "next_site_eV": 2.33, "neighbours_there_Å": "O 1.90, O 2.43, O 2.46, Si 2.61, O 2.63, N 2.68", "guest_moves_Å": 2.9, "film's_largest_move_Å": 1.6, "lesser_sites_passed": 1}, {"top_eV": 3.28, "neighbours_at_the_top_Å": "O 2.13, O 2.21, O 2.58, O 2.60, N 2.91", "next_site_eV": 2.82, "neighbours_there_Å": "O 1.89, O 2.34, O 2.36, Si 2.68", "guest_moves_Å": 1.4, "film's_largest_move_Å": 1.1}, {"top_eV": 3.18, "neighbours_at_the_top_Å": "O 2.17, O 2.19, O 2.31, O 2.93", "next_site_eV": 2.39, "neighbours_there_Å": "O 1.90, N 2.14, O 2.30, Si 2.53", "guest_moves_Å": 2.5, "film's_largest_move_Å": 1.2, "lesser_sites_passed": 2}, {"top_eV": 3.38, "neighbours_at_the_top_Å": "O 1.86, N 2.26, Si 2.50, O 2.81", "next_site_eV": 2.82, "neighbours_there_Å": "O 1.81, N 2.20, N 2.25", "guest_moves_Å": 4.7, "film's_largest_move_Å": 1.7, "lesser_sites_passed": 3}], "film's_bonds_changed_at_the_end": {"broken": {"Si–N": 1, "Si–O": 2, "Si–Si": 1}, "made": {"Si–N": 2, "Si–O": 2}}, "lasting_change_in_the_film_eV": -6.06}}, "cell 2": {"search": "9 paths that a learned potential proposed, 313 pulls (87 of them drawing together atoms of the film that had lost a bond) and 9 bands met 140 sites and 37 converged saddles, in 13,116 force calls, of which the last 7,213 gained little or nothing.", "barrier_eV": {"r²SCAN": 3.3, "r²SCAN+rVV10": 3.23, "PBEsol": 2.97, "HSE06": 3.54, "DD-PBE0": 3.89}, "r²SCAN": {"lowest_site": {"film's_bonds_changed": {"broken": {"Si–N": 1, "Si–O": 1}, "made": {"Si–O": 1}}, "neighbours_Å": "O 2.13, O 2.14, N 2.18, O 2.37, O 2.45, Si 2.76", "guest's_Bader_charge_e": 1.94, "cell's_moment_μB": 0, "highest_filled_level": {"over_the_film's_valence_edge_eV": -0.35, "share_on_the_guest": 0.23}, "lowest_empty_level": {"over_the_film's_valence_edge_eV": 2.27, "share_on_the_guest": 0.72}, "film's_strain_energy_eV": 4.26}, "highest_top": {"distance_from_the_lowest_site_Å": 7.1, "film's_bonds_changed_since_then": {"broken": {"Si–O": 1}, "made": {"Si–N": 1, "Si–O": 1}}, "neighbours_Å": "O 1.95, O 2.33, O 2.38, O 2.44, O 2.88", "guest's_Bader_charge_e": 1.5, "cell's_moment_μB": 0.0, "guest's_Hirshfeld_moment_μB": 0.32, "lowest_empty_level": {"over_the_film's_valence_edge_eV": 3.43, "share_on_the_guest": 0.38}, "film's_strain_energy_eV": 1.84, "atoms_within_3.6_Å_of_the_guest_xyz": "O -0.35 -1.56 1.12; O 1.12 -1.46 -1.43; O -0.38 0.22 -2.34; O 1.38 1.34 1.50; O -0.74 0.77 2.67; Si 1.15 -2.07 1.74; Si 0.87 -0.75 -2.87; Si 0.88 0.65 2.94; Si -1.95 -2.39 0.99; O 1.48 -0.83 2.80; Si 2.38 2.33 0.65; O 2.91 1.63 -0.71; O -2.85 -0.74 -1.79; Si -1.97 0.10 -2.85; N -1.39 3.00 1.26; N 2.08 -2.88 0.49"}, "hops": [{"neighbours_at_the_top_Å": "O 1.98, O 2.21, N 2.22, O 2.36", "neighbours_there_Å": "N 2.12, O 2.14, O 2.22, O 2.35, Si 2.50", "guest_moves_Å": 0.9, "film's_largest_move_Å": 1.6}, {"neighbours_at_the_top_Å": "N 2.21, O 2.23, O 2.23, O 2.34, O 2.40, Si 3.36", "neighbours_there_Å": "N 2.14, O 2.23, O 2.30, O 2.40, Si 2.50, O 2.51, O 2.56", "guest_moves_Å": 4.7, "film's_largest_move_Å": 0.9, "lesser_sites_passed": 2}, {"neighbours_at_the_top_Å": "O 2.10, O 2.15, N 2.25, O 2.33, Si 2.36, O 2.59", "guest_moves_Å": 2.7, "film's_largest_move_Å": 1.3, "lesser_sites_passed": 1}, {"neighbours_at_the_top_Å": "O 1.95, O 2.33, O 2.38, O 2.44, O 2.88", "neighbours_there_Å": "O 1.85, O 2.31, O 2.55, Si 2.60, O 2.91", "guest_moves_Å": 1.3, "film's_largest_move_Å": 1.8}, {"neighbours_at_the_top_Å": "O 2.23, O 2.33, O 2.34, O 2.37, N 2.72, O 2.91", "neighbours_there_Å": "O 1.86, O 1.90, O 2.27, O 2.34, N 2.50", "guest_moves_Å": 0.6, "film's_largest_move_Å": 1.4}, {"neighbours_at_the_top_Å": "O 1.81, O 1.91, N 2.30, N 2.86", "neighbours_there_Å": "O 1.85, O 1.94, N 2.33, N 2.39, O 2.65", "guest_moves_Å": 1.7, "film's_largest_move_Å": 0.4}], "film's_bonds_changed_at_the_end": {"broken": {"Si–O": 3}, "made": {"Si–N": 1, "Si–O": 1}}, "lasting_change_in_the_film_eV": -0.94}}}, "doubts": ["Some of these results are doubtful; see the notes after them."], "notes_on_the_results": {"doubts": ["At the highest top in cell 2, the state in r²SCAN, r²SCAN+rVV10, HSE06 and DD-PBE0 has opposite spins on different atoms, but the structure was found without spin."]}, "run_times": ["further relaxations at one charge, in r²SCAN at the searches' cutoff, in our DFT code, 2 runs (111 atoms): 78 to 84 s each on one H100.", "a stretch of the search for hops, in r²SCAN at the searches' cutoff, in our DFT code, 4 runs (111 atoms): 445 to 2,415 s each on one H100.", "searches for saddles and their ends with a learned potential, and not DFT, 4 runs (111 atoms): 290 to 571 s each on one shared H100.", "saddles from proposed paths, in r²SCAN at the searches' cutoff, in our DFT code, 2 runs (111 atoms): 202 to 356 s each on one H100.", "single points in r²SCAN, with the search for lower states, in our DFT code, 8 runs (110 to 111 atoms): 40 to 1,146 s each on 8 vCPUs (AMD EPYC 9755).", "single points in r²SCAN, then r²SCAN+rVV10, then PBEsol, with the search for lower states, in our DFT code, 6 runs (111 atoms): 172 to 425 s each on 8 vCPUs (AMD EPYC 9755).", "single points in HSE06, then DD-PBE0, with the search for lower states, in our DFT code, 6 runs (111 atoms): 27 to 39 s each on one H100.", "relaxations of the film with the guest taken out, in r²SCAN at the searches' cutoff, in our DFT code, 2 runs (110 atoms): 166 to 335 s each on 4 vCPUs (AMD EPYC 9755)."]}